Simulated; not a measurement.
{"formula": "Na4WO2N2", "space_group": "P-1", "property": "spin–orbit splittings at the band edges", "method": {"name": "r²SCAN with spin–orbit coupling", "program": "dft", "known_error": "In our tests on 11 semiconductors with no atom heavier than tellurium, r²SCAN's split-off energies were typically 5% under the measured ones (in Carrier and Wei, arXiv:cond-mat/0403409), while its gaps are usually too narrow, and its spin splittings have had only one test against measurement (Sakano et al., arXiv:1205.3005)."}, "notes": ["The bands, and so the gap, were made self-consistent with spin–orbit coupling, with no atom moved.", "The crystal has an inversion, which with time reversal keeps every level twofold, so no band's spins are split.", "Coordinates of k are in the reciprocal axes of the conventional cell.", "The remaining notes are on the crystal's structure and ground state.", "The gap in r²SCAN is typically 20 to 30% too narrow, by our tests."], "values": {"r²SCAN_gap_without_the_coupling_eV": 2.5, "r²SCAN_gap_with_the_coupling_eV": 2.49, "valence_top_at": "zone-boundary point k = (0.5, 0.5, 0.5)", "conduction_bottom_at": "Γ", "valence_spin_splitting_meV": 0, "valence_spin_splitting_coefficient_α_eV_Å": 0, "conduction_spin_splitting_meV": 0, "conduction_spin_splitting_coefficient_α_eV_Å": 0}, "structure": {"cell": {"a": 5.842, "b": 5.866, "c": 8.855, "alpha": 83.34, "beta": 71.7, "gamma": 69.67}, "sites": [["Na", "2i", 0.02, 0.2581, 0.4476], ["Na", "2i", 0.1108, 0.7216, 0.1864], ["Na", "2i", 0.2582, 0.2365, 0.0181], ["Na", "2i", 0.446, 0.2412, 0.5957], ["W", "2i", 0.341, 0.7183, 0.7654], ["O", "2i", 0.1435, 0.5126, 0.8174], ["O", "2i", 0.3484, 0.8417, 0.9485], ["N", "2i", 0.2029, 0.9611, 0.6411], ["N", "2i", 0.3426, 0.4556, 0.3528]], "relaxed_in": "r²SCAN", "starting_structure": "a calculated one from the Alexandria database"}, "ground_state": {"method": "r²SCAN", "program": "dft", "energy_above_hull_meV_per_atom": 0, "magnetic_order": "none"}, "notes_on_the_results": {"notes": ["Without the coupling, neither edge is a threefold level that lies clear of the other bands, so no split-off energy is given."]}, "run_times": {"this_property": ["r²SCAN+SOC single point with band energies (18 atoms, 32 k-points, with a search for the band edges over many further k-points): 14 s on 16 vCPUs (Intel Xeon)."]}}